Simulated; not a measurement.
{"formula": "InVO4", "space_group": "P2/c", "property": "point defect", "of": {"defect": "interstitial V"}, "method": {"name": "r²SCAN supercell at one k-point, searched from several starting structures in PBEsol, relaxed in VASP, given its energies by single points in our DFT code, corrected for its size, and set against HSE06's band edges", "program": "VASP 6.6.1 for the supercells' structures, with our DFT code for their energies, our DFT code for the band edges and the permittivity, and pydefect 0.10.1 for the correction", "known_error": "This sort of defect wasn't checked systematically, but donors' levels deeper than 0.1 eV were 0.4 eV from measured ones on average, and anion vacancies' 0.6 eV; formation energies were 0.5 eV off for Schottky and Frenkel pairs, nearly all in halides, and a like calculation of neutral oxygen vacancies was 0.8 eV off. All those tests but the oxygen vacancies' had VASP's energies for the supercells, and not our DFT code's. The cells weren't relaxed again in our DFT code, which would usually change the energies only slightly. A capture's relaxation and emission peak are more sensitive to that."}, "notes": ["Charges from +5 to +1 were calculated, in a supercell of 96 atoms whose images lie 11.0 Å apart. There, at one mean-value k-point, away from Γ, VASP relaxed 25 defect structures with PBEsol, and then, with r²SCAN, the best at each charge that the defect held. A relaxation stops, often at its first step in the second functional, once it is predicted to gain under 4 meV more in the first or 8 meV in the second, and that gain is counted. One that runs out of steps may have up to 50 meV left. The size correction (after Kumagai and Oba) uses a static permittivity of 19 to 47 by axis.", "The remaining notes are on the crystal's structure and ground state.", "A real form can lie above another if it is made at high pressure or temperature. DFT can also misrank two forms, as r²SCAN puts rutile above anatase, and hcp Co above bcc.", "The gap in r²SCAN is typically 20 to 30% too narrow, by our tests."], "caution": "Some of these results are doubtful; see the notes after them.", "values": {"host_band_gap_eV": 3.04, "stable_charges": [5, 4, 3, 2, 1, 0], "further_charges_may_be_stable": true, "transition_levels": [{"charges": "+5/+4", "above_valence_band_eV": 1.91, "below_conduction_band_eV": 1.13}, {"charges": "+4/+3", "above_valence_band_eV": 2.02, "below_conduction_band_eV": 1.01}, {"charges": "+3/+2", "above_valence_band_eV": 2.24, "below_conduction_band_eV": 0.8}, {"charges": "+2/+1", "above_valence_band_eV": 2.32, "below_conduction_band_eV": 0.71}, {"charges": "+1/0", "above_valence_band_eV": null, "below_conduction_band_eV": null}], "formation_energy_with_fermi_level_at_valence_band_top_eV": {"+5": -9.63, "+4": -7.72, "+3": -5.7, "+2": -3.46, "+1": -1.14, "0": null}, "formation_energy_with_fermi_level_in_mid_gap_eV": -2.04, "growth_for_these_energies": {"favours_the_defect": "most", "chemical_potentials_from_elements_at_0_K_eV": {"V": -4.38}, "in_equilibrium_with": ["the phases into which the crystal would decompose, in its place", "solid In₂O₃ from the Materials Project", "solid InV₃O₉ from Alexandria", "solid V₆O₁₃ from the Materials Project"]}, "opposite_growth": {"chemical_potentials_from_elements_at_0_K_eV": {"V": -6.04}, "in_equilibrium_with": ["the phases into which the crystal would decompose, in its place", "O₂ gas at 1000 K and 1 bar", "solid In₂O₃ from the Materials Project", "solid InV₃O₉ from Alexandria"], "adds_to_formation_energy_eV": 1.67}, "unpaired_electrons": {"+5": 0, "+4": 1, "+3": 2, "+2": 3, "+1": 2}, "capture_of_a_carrier": {"charge_before": 4, "captures": "hole", "zero_phonon_line_eV": 1.91, "relaxation_energy_eV": 0.87, "mean_phonon_energy_meV": 60, "huang_rhys_factor": null, "classical_barrier_to_nonradiative_capture_eV": 0.31, "emission_peak_if_radiative_eV": 1.04, "emission_width_at_300_K_eV": 0.59}}, "structure": {"cell": {"a": 4.737, "b": 5.632, "c": 4.942, "beta": 92.15}, "sites": [["In", "2e", 0, 0.2005, 0.25], ["V", "2f", 0.5, 0.6809, 0.25], ["O", "4g", 0.2515, 0.1235, 0.611], ["O", "4g", 0.2897, 0.4032, 0.0441]], "relaxed_in": "r²SCAN", "starting_structure": "a calculated one from the Materials Project"}, "ground_state": {"method": "r²SCAN", "program": "our DFT code", "energy_above_hull_meV_per_atom": 57, "magnetic_order": "none"}, "notes_on_the_results": {"notes": ["Aligned by the mean electrostatic potential, HSE06's valence-band top lies 0.66 eV below r²SCAN's, and its conduction-band bottom 0.43 eV above r²SCAN's, whose gap is 1.94 eV with the supercell's settings. Unless it is said below, a deep level stays put while those edges move, so its depth changes by that edge's shift.", "The formation energies and levels are from single points in our DFT code with r²SCAN, at the same k-point, on the structures that VASP relaxed: the perfect cell's and the defect's at charges of +5, +4, +3, +2 and +1. The elements' energies are our DFT code's too, as the chemical potentials are. The structures, the spins, the orbitals that decide which states count, the band masses and the relaxation that follows a capture are VASP's. So are r²SCAN's own gap and band edges above, and the energy by which the perfect crystal traps a carrier, which therefore compares only roughly with the energies here.", "The level (+1/0) isn't given: a further electron may well be held like the one before it, but this method can't show how deeply. It isn't known whether the defect can turn negative.", "At a charge of +3, with two unpaired electrons and 84% of the atoms' spin on three V, it has 6 O at 1.84 to 2.09 Å. At a charge of +2, with three unpaired electrons and 85% of the atoms' spin on four V, it has 6 O at 1.91 to 1.99 Å. At a charge of +4, with one unpaired electron and 84% of the atoms' spin on two V, it has 6 O at 1.77 to 2.12 Å. At a charge of +1, with two unpaired electrons and 86% of the atoms' spin on four V, it has 6 O at 1.91 to 1.96 Å. At a charge of +5, it has 6 O at 1.75 to 2.10 Å.", "These energies put the crystal 12 meV per atom above its competing phases of other formulas, which is within the functional's error, so it is taken as level with them, which narrows the chemical potentials' range or fixes them. From its element at 0 K, whatever else that would form, it costs 4.38 eV less.", "At a charge of +4 the defect can capture a hole from the valence-band top, which frees 1.91 eV. The atoms then move, and give 0.87 eV to phonons, so the emission peaks at 1.04 eV. Of that relaxation, 0.33 eV is the correction for the cell's size, mostly for the ions' polarisation beyond it. The motion and its forces are only those within the cell. By the forces that set off that motion, the phonons' mean energy is 60 meV, and so the Huang–Rhys factor is 14. That makes the band 0.54 eV wide at half its height in the cold, and 0.59 eV at 300 K. The two states' parabolas cross 0.31 eV up, which is the classical barrier to capture without light. Any error in HSE06's gap passes into these energies. Stiff modes rule the phonons' mean energy, and far softer ones may rule the atoms' motion, so that Huang–Rhys factor can't be trusted. This isn't the light of a transition within V's own d or f shells, which wasn't calculated. The hole is taken from its band's edge, though by this method it first traps itself in this crystal, by perhaps 0.20 eV, which would lower the zero-phonon line by as much. In our tests in GaN, this method's emission peaks were 0.15 to 0.9 eV too low.", "Where V has a partly filled d or f shell, its levels are less sure, since r²SCAN misplaces such a shell. At a charge of +5 the correction for the cell's size is 1.8 eV. It takes the charge as a point, and hasn't been tested here at so high a charge, so what rests on that state is less sure than usual.", "These numbers aren't settled, and are only for information. With the Fermi level at the valence-band top, the formation energy came out at 1.85 eV or less at a charge of 0. A bound isn't a run's energy, but that of the next charge with a weakly bound carrier added.", "O₂ is taken as no richer than at 1000 K and 1 bar, and all else is at 0 K. With the Fermi level less than 1.93 eV above the valence-band top its energy is below zero, so it would form until it had pushed the Fermi level back.", "The size correction reaches 1.8 eV, so the energy at a charge of +5 is less sure. The charges +4, +3 and +2 are stable by 0.11 eV at most, which is within this method's error, so they may not all be stable. Only its likeliest places were calculated, so a lower one may have been missed. Only the nearest neighbours are listed, so longer bonds may be left out. In such a compound of V, HSE06's gap may be too wide as well as too narrow, and the levels' depths err with it. The edges' error also passes into the formation energies of charged states, and of those with a shallow or localised carrier.", "The remaining notes are on the crystal's structure and ground state.", "The crystal lies 57 meV per atom above another structure of this formula, a measured one (COD 2106117) in space group Cmcm."]}, "run_times": {"this_property": ["Our DFT code, r²SCAN single point, 7 runs: from 10 s (12 atoms, 72 k-points) to 4.3 min (97 atoms, 1 k-point, spin-polarised, charged cell) on 4 vCPUs, summing to 11 min.", "Our DFT code, HSE06 single point with band energies (12 atoms, 72 k-points, bands at 2 k-points): 41 s on 16 vCPUs (AMD EPYC).", "Our DFT code, r²SCAN single point with band energies (12 atoms, 160 k-points, bands at 4 k-points): 9 s on 4 vCPUs (AMD EPYC).", "Our DFT code, r²SCAN DFPT Γ-point phonons, permittivity and Born charges with their ground state (12 atoms, 108 k-points, further k-points of its own for the field's response): 29 s on 16 vCPUs (AMD EPYC).", "pydefect, finite-size charge corrections, 32 runs: 1 to 4 s each on 4 vCPUs, summing to 64 s.", "Its runs, timed or not, include those on the perfect crystal, and any on an element, but not those behind its hull of competing phases."]}}